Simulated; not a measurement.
{"formula": "Fe2Ga2S5", "space_group": "P-3m1", "property": "magnetic ground state among collinear orders", "method": {"name": "r²SCAN+rVV10", "program": "dft", "known_error": "On insulators without a U in our tests, it told rightly whether a magnet has a net moment or is an antiferromagnet in 124 of 135, missed measured ordered moments by 0.4 μB on average, and gave an order to 9 of 22 that really have none. Its competing phases and elements may have used any of our builds. Put on one zero, their energies agreed within 0.13 meV per atom in nine of ten, but about one magnetic run in fifty ended in another state."}, "notes": ["The moments are spins alone, and a site's is that within a sphere whose radius is about 0.4 of its atom's shortest bond.", "A label such as S3 counts that element's sites, in the structure's order.", "r²SCAN's large moments can open a gap in a chalcogenide or pnictide of Fe, Co or Ni that is really a metal, as FeSe is, though a real gap may also be over twice as wide."], "caution": "Some of these results are doubtful; see the notes after them.", "structure": {"cell": {"a": 3.624, "c": 14.968}, "sites": [["Fe", "2d", "1/3", "2/3", 0.0951], ["Ga", "2d", "1/3", "2/3", 0.6746], ["S", "1a", 0, 0, 0], ["S", "2d", "1/3", "2/3", 0.3937], ["S", "2d", "1/3", "2/3", 0.8216]], "relaxed_in": "r²SCAN+rVV10", "starting_structure": "a calculated one from the Materials Project"}, "values": {"magnetic_order": "antiferromagnetic", "kind_of_order_is_decided_in_this_method": false, "net_moment_μB_per_formula_unit": 0.0, "site_moments_μB": {"Fe": [3.34, -3.34], "S3": [0.03, -0.03]}, "list_of_orders_from_another_structure_or_filling": [{"order": "an order that has the ground state's share of opposed spins among its nearest pairs (spins opposed in 1/3 of the Fe–Fe pairs at 3.55 Å, all at 5.07 Å and 2/3 at 12.37 Å)", "energy_meV_per_magnetic_atom": -72}, {"order": "spins opposed in 1/3 of the Fe–Fe pairs at 3.55 Å, all at 5.07 Å and 1/3 at 12.37 Å", "energy_meV_per_magnetic_atom": -72}, {"order": "spins opposed in all of the Fe–Fe pairs at 3.55 Å, all at 5.07 Å and none at 12.37 Å", "energy_meV_per_magnetic_atom": -70}, {"order": "spins opposed in 2/3 of the Fe–Fe pairs at 3.55 Å, 1/3 at 5.07 Å and 1/3 at 12.37 Å", "energy_meV_per_magnetic_atom": -15.0}, {"order": "parallel spins", "energy_meV_per_magnetic_atom": 0}]}, "ground_state": {"method": "r²SCAN+rVV10", "program": "dft", "energy_above_hull_meV_per_atom": 47}, "notes_on_the_results": {"notes": ["By their coarse meshes of k-points, the list's energies can be several meV off.", "The runs in the list of orders may have had another structure, spin state or filling of the orbitals than the ground state, so their energies needn't measure the coupling of its spins.", "Another structure of this formula, one from the Materials Project in space group P6_3/mmc, lies 7 meV per atom below the crystal.", "Spins are opposed in 1/3 of the Fe–Fe pairs at 3.53 Å and in 2/3 at 3.62 Å. The spins form alternating (101) layers, 3.1 Å apart. The pairs that S bridges at over 140° are Fe–S–Fe at 5.06 Å (180°), all opposed.", "This is the lowest state found from ten collinear starts and from another calculation's result. The list's distances and energies, per Fe, are from rougher runs with fewer k-points, on the structure to which parallel spins first relaxed. With the two compared states relaxed and with the full k-points, this state lies 91 meV per Fe below parallel spins. The two may differ in their structure, moments or orbitals as well as their order, so that needn't be a coupling of the spins, and the lead may be smaller. The list leaves out further states.", "This order drops a symmetry axis through the Fe ions, whose partly filled d level can then take a filling of its orbitals that parallel spins may have missed. So its difference from parallel spins may not be a coupling of the spins, and the order is in doubt.", "Parallel spins end 4.4 meV per Fe lower from a later start than from an earlier one, which may come from another structure, other moments or another filling of the orbitals.", "In its magnetic order, a distortion strains the crystal by up to 0.8% and shifts atoms by up to 0.07 Å, which is averaged out in the structure that is given. Before that averaging, Fe has 6 S at 2.40 to 2.60 Å.", "The search for the ground state also went on from the structure and moments of another calculation of this crystal, which had ended lower than its usual starts, and whose times aren't counted here."]}}